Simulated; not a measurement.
{"material": "amorphous SiO₂/largely crystalline HfO₂ with an oxide layer of 50% Al and 50% Hg", "family": "dipole layers between amorphous silica and largely crystalline hafnia", "design": {"dopant": "Hg", "codopant": "Al", "share": 50}, "added_cations_1e14_per_cm2": {"Al": 3.63, "Hg": 3.63}, "method": "Learned potentials made this structure. NEP89 quenched the two films, and PET-MAD relaxed them, and then, with every mass set to 25 u, melted the middle of the stack at 5000 K, held it at 3200 K for 4.5 ps, cooled it to 1400 K in 9 ps and then to 100 K, and relaxed it. r²SCAN at 500 eV (PAW, Γ point, dipole correction) then relaxed it for up to 12 steps, towards 0.12 eV/Å. Atoms tagged 0 stayed where the potentials put them, and those tagged 2 moved as one body. The undoped stacks' and crystalline oxides' values were calculated beforehand in the DFT code, with the same PAW files. A threshold shift is the vacuum step of a blank, which is the same stack with a layer of HfO₂, less this stack's.", "check_against_measurements": "This method missed its check: for six elements, differences between mean shifts were 0.32 V off, where 0.25 was allowed and predicting no change gives 0.44. That supports a large change's direction, and not its size. The other quantities are unchecked. Measured with Al alone, in other stacks: +40 mV for each 10¹⁴/cm² (Suarez-Segovia et al., IEEE Electron Device Letters), and +0.12 V for 0.56 nm of its oxide (Zheng et al., IEEE Transactions on Electron Devices, 2022). No measured shift was compared for Hg.", "limits": "There is no silicon channel, gate metal or fixed charge, and the layer was put at the interface by hand. The potentials have no explicit long-range electrostatics. PET-MAD's energies favour large dipoles more than r²SCAN's do, so it probably exaggerates differences between layers. The slab's free faces can set its gap. The melt's height is fixed by an assumed volume for each oxide, which the added thickness mostly repeats.", "note": "This is one small glass. Its step scatters from glass to glass by 0.6 to 1.2 V, depending on the layer, so only the mean of many is a prediction. A state's shares are as the DFT code divides it among the atoms, and another division would give other shares.", "zero_of_the_shifts": "The blank only adds HfO₂ to HfO₂, which should shift nothing, yet its vacuum step lies 0.26 ± 0.05 V from that of the stack with no layer, for an unknown cause. So the zero of these shifts is unsure by about that much, and those from the blank were mostly more negative than the measured ones.", "threshold_shift_of_all_cells_V": {"mean": -0.323, "standard_error": 0.075, "cells": 103, "mean_from_the_stack_with_no_layer": -0.052}, "r2SCAN": {"vacuum_step_hafnia_less_silica_eV": -1.178, "slab_gap_eV": 2.416, "highest_filled_state_shares": {"O": 0.94, "Si": 0.0, "Hf": 0.04, "Al": 0.02, "Hg": 0.0}, "lowest_empty_state_shares": {"O": 0.51, "Si": 0.04, "Hf": 0.03, "Al": 0.01, "Hg": 0.42}, "threshold_shift_V": -0.43, "largest_force_left_eV_per_angstrom": 0.084, "dopants": {"Al": {"effective_coordination_number": 4.28, "oxygen_bond_angstrom": 1.809, "share_of_its_oxygens_on_Si": 0.29, "share_of_its_oxygens_on_Hf": 0.64}, "Hg": {"effective_coordination_number": 2.68, "oxygen_bond_angstrom": 2.14, "share_of_its_oxygens_on_Si": 0.31, "share_of_its_oxygens_on_Hf": 0.69}}, "Si_O_Si_bridges": 44, "oxygens_on_one_Si": 8, "O_O_bonds": 0}, "structure_from_the_learned_potentials": {"cell_angstrom": [10.5, 10.5, 29.0], "elements": "O O O Si O Si O Si O O O Si Si O Si O Si O O Si O O O Si Si O O O Si Si O Si O Si O Si O Si O Si O O Si O Si O O O O Si O O O O O O O O O O Si O Si O Si O O O O O Si O Hf Hf O Hf O O O O O O Hf O Hf Hf O Hf O Hf O O O O O Hf Hf Hf O O Hf O Hf O O O O Hf Hf O O O Hf O O O Hf O O Hf O O O Hf O O O O O O Hf O Hf O O O Hf O O Hf O O Hf O O O O Al O O O O Hg Hg Hg Al Al Al O Hg O O", "tags": "111010011010001111101001000000111001010101100100101101010011110010001110222112122122121111221112111212121121212122121122212221212111212212121221111111111111111111", "positions_angstrom": [[2.521, 6.059, 10.185], [3.507, 1.788, 11.635], [4.696, 0.213, 9.972], [3.048, 6.274, 8.622], [5.801, 5.94, 10.195], [3.704, 4.766, 6.157], [3.866, 1.414, 7.667], [3.48, 0.284, 11.019], [2.285, 3.004, 15.878], [5.513, 8.206, 5.542], [6.857, 4.433, 12.342], [8.765, 9.824, 6.475], [5.03, 0.634, 8.484], [2.208, 0.648, 5.718], [1.559, 1.611, 15.364], [7.896, 9.857, 11.505], [5.667, 7.215, 9.184], [8.155, 7.198, 11.458], [8.502, 1.527, 10.009], [8.962, 6.721, 6.666], [3.636, 7.102, 12.486], [8.94, 5.704, 7.946], [10.147, 10.12, 5.63], [2.74, 5.941, 11.799], [7.987, 1.631, 8.461], [7.657, 6.452, 5.695], [0.04, 3.918, 9.103], [5.44, 9.821, 7.593], [5.764, 9.775, 5.986], [8.961, 4.293, 8.742], [3.667, 9.701, 12.164], [7.132, 8.436, 11.382], [0.837, 1.586, 8.86], [3.611, 1.467, 6.067], [2.461, 5.691, 5.554], [4.4, 8.484, 12.917], [8.666, 0.412, 7.665], [9.041, 0.345, 10.97], [1.766, 6.825, 7.801], [0.935, 0.015, 9.188], [6.324, 6.992, 7.74], [7.906, 4.378, 9.971], [3.732, 3.269, 10.985], [6.371, 1.542, 8.534], [6.106, 6.777, 6.134], [0.985, 1.976, 13.863], [8.414, 3.063, 7.812], [5.112, 5.533, 5.731], [2.18, 10.325, 10.188], [1.471, 6.856, 6.192], [6.408, 8.43, 9.928], [10.166, 10.029, 10.108], [4.819, 0.511, 5.39], [3.35, 4.456, 12.055], [8.879, 8.308, 7.071], [5.264, 3.481, 10.493], [3.632, 4.993, 7.777], [3.628, 3.132, 5.744], [6.726, 2.17, 17.699], [0.759, 2.664, 11.317], [10.472, 2.38, 12.69], [8.219, 5.668, 14.456], [1.202, 9.896, 6.137], [1.726, 8.403, 5.657], [6.491, 4.563, 10.799], [1.096, 9.805, 7.741], [4.09, 7.516, 8.82], [7.354, 10.024, 5.658], [9.567, 1.029, 12.368], [2.65, 3.326, 9.747], [1.084, 2.898, 9.762], [10.402, 6.494, 5.924], [4.108, 9.386, 23.176], [9.364, 9.381, 23.188], [5.254, 0.633, 23.61], [2.971, 9.326, 19.51], [1.672, 4.065, 19.979], [0.328, 2.381, 21.791], [1.126, 2.314, 18.219], [5.58, 5.885, 21.791], [5.25, 4.135, 23.605], [1.727, 7.756, 19.82], [4.104, 5.882, 23.175], [8.11, 2.381, 21.605], [8.108, 7.096, 15.75], [1.445, 0.633, 22.073], [6.903, 4.211, 19.993], [0.927, 7.524, 17.576], [9.168, 0.902, 19.123], [8.314, 5.726, 19.399], [0.331, 9.382, 21.793], [8.105, 5.884, 21.604], [1.56, 0.51, 19.958], [6.768, 0.599, 19.911], [3.929, 3.233, 18.318], [1.44, 7.631, 22.069], [5.638, 0.4, 18.013], [2.667, 2.308, 19.497], [7.275, 7.586, 19.86], [2.814, 0.637, 23.548], [0.359, 0.412, 18.104], [0.007, 7.627, 23.603], [0.46, 4.299, 18.067], [5.25, 7.633, 23.606], [10.162, 6.122, 18.777], [9.939, 9.034, 18.528], [8.068, 0.633, 23.566], [5.809, 7.505, 17.997], [4.105, 2.382, 23.178], [4.59, 9.328, 16.999], [2.853, 5.879, 21.586], [6.122, 7.583, 16.0], [1.441, 4.131, 22.07], [2.859, 9.394, 21.588], [9.564, 3.652, 13.043], [5.585, 9.386, 21.796], [7.788, 2.453, 19.418], [7.622, 2.662, 14.729], [2.81, 4.134, 23.544], [9.362, 2.378, 23.188], [0.325, 5.88, 21.787], [1.956, 5.555, 17.496], [8.065, 7.633, 23.561], [6.696, 4.133, 22.087], [0.007, 4.13, 23.605], [2.197, 7.761, 16.035], [2.858, 2.38, 21.587], [0.198, 1.02, 16.171], [2.811, 7.635, 23.538], [7.638, 9.145, 14.949], [8.269, 9.49, 19.473], [9.146, 3.799, 18.906], [9.359, 5.879, 23.187], [5.89, 0.652, 15.886], [8.064, 4.132, 23.561], [8.114, 9.39, 21.605], [3.654, 4.284, 16.738], [0.011, 0.63, 23.608], [1.9, 9.533, 17.746], [6.7, 0.634, 22.09], [4.599, 8.244, 19.437], [5.584, 2.383, 21.797], [6.695, 7.634, 22.088], [4.012, 0.663, 19.135], [2.588, 0.375, 15.396], [4.378, 8.916, 14.484], [7.564, 6.308, 17.632], [3.042, 9.279, 15.98], [4.632, 5.889, 17.794], [1.266, 5.997, 12.611], [5.193, 3.688, 15.738], [5.965, 8.364, 12.51], [8.437, 0.569, 14.721], [3.455, 5.863, 19.55], [0.629, 5.212, 14.622], [7.963, 4.109, 13.67], [6.332, 2.411, 15.906], [5.855, 9.306, 15.496], [6.996, 9.389, 17.933], [9.946, 6.668, 12.006], [9.954, 7.501, 16.243], [10.27, 4.399, 16.23]]}, "structure_after_r2SCAN": {"cell_angstrom": [10.5, 10.5, 29.0], "elements": "O O O Si O Si O Si O O O Si Si O Si O Si O O Si O O O Si Si O O O Si Si O Si O Si O Si O Si O Si O O Si O Si O O O O Si O O O O O O O O O O Si O Si O Si O O O O O Si O Hf Hf O Hf O O O O O O Hf O Hf Hf O Hf O Hf O O O O O Hf Hf Hf O O Hf O Hf O O O O Hf Hf O O O Hf O O O Hf O O Hf O O O Hf O O O O O O Hf O Hf O O O Hf O O Hf O O Hf O O O O Al O O O O Hg Hg Hg Al Al Al O Hg O O", "tags": "111010011010001111101001000000111001010101100100101101010011110010001110222112122122121111221112111212121121212122121122212221212111212212121221111111111111111111", "positions_angstrom": [[2.517, 6.022, 10.161], [3.534, 1.757, 11.633], [4.696, 0.197, 9.961], [3.048, 6.274, 8.622], [5.777, 5.911, 10.173], [3.704, 4.766, 6.157], [3.866, 1.414, 7.667], [3.479, 0.263, 11.004], [2.348, 2.942, 15.688], [5.513, 8.206, 5.542], [6.824, 4.374, 12.305], [8.765, 9.824, 6.475], [5.03, 0.634, 8.484], [2.208, 0.648, 5.718], [1.621, 1.556, 15.187], [7.9, 9.815, 11.468], [5.658, 7.196, 9.177], [8.153, 7.152, 11.382], [8.492, 1.519, 10.009], [8.962, 6.721, 6.666], [3.646, 7.034, 12.452], [8.94, 5.704, 7.946], [10.147, 10.12, 5.63], [2.744, 5.885, 11.765], [7.987, 1.631, 8.461], [7.657, 6.452, 5.695], [0.04, 3.918, 9.103], [5.44, 9.821, 7.593], [5.764, 9.775, 5.986], [8.961, 4.293, 8.742], [3.662, 9.62, 12.086], [7.142, 8.398, 11.341], [0.833, 1.589, 8.757], [3.611, 1.467, 6.067], [2.461, 5.691, 5.554], [4.409, 8.419, 12.844], [8.666, 0.412, 7.665], [9.033, 0.312, 10.936], [1.766, 6.825, 7.801], [0.929, 0.034, 9.164], [6.324, 6.992, 7.74], [7.9, 4.375, 9.957], [3.741, 3.224, 10.952], [6.371, 1.542, 8.534], [6.106, 6.777, 6.134], [1.028, 1.952, 13.717], [8.414, 3.063, 7.812], [5.112, 5.533, 5.731], [2.161, 10.369, 10.176], [1.471, 6.856, 6.192], [6.399, 8.417, 9.903], [10.156, 10.025, 10.054], [4.819, 0.511, 5.39], [3.357, 4.406, 12.021], [8.879, 8.308, 7.071], [5.261, 3.445, 10.437], [3.632, 4.993, 7.777], [3.628, 3.132, 5.744], [6.818, 2.093, 17.475], [0.799, 2.544, 11.215], [10.483, 2.328, 12.572], [8.331, 5.638, 14.238], [1.202, 9.896, 6.137], [1.726, 8.403, 5.657], [6.474, 4.531, 10.766], [1.096, 9.805, 7.741], [4.09, 7.516, 8.82], [7.354, 10.024, 5.658], [9.587, 0.965, 12.325], [2.672, 3.287, 9.702], [1.104, 2.876, 9.685], [10.402, 6.494, 5.924], [4.208, 9.288, 22.924], [9.465, 9.284, 22.936], [5.354, 0.535, 23.358], [3.093, 9.22, 19.266], [1.787, 3.968, 19.728], [0.428, 2.283, 21.54], [1.23, 2.204, 17.982], [5.68, 5.787, 21.539], [5.351, 4.038, 23.353], [1.835, 7.66, 19.557], [4.204, 5.785, 22.924], [8.21, 2.284, 21.353], [8.184, 7.054, 15.536], [1.546, 0.535, 21.822], [6.992, 4.117, 19.741], [1.01, 7.424, 17.366], [9.251, 0.799, 18.886], [8.414, 5.62, 19.157], [0.431, 9.285, 21.541], [8.206, 5.787, 21.352], [1.645, 0.407, 19.712], [6.861, 0.508, 19.671], [4.028, 3.1, 18.048], [1.54, 7.534, 21.818], [5.723, 0.337, 17.819], [2.769, 2.203, 19.252], [7.371, 7.49, 19.617], [2.914, 0.54, 23.297], [0.45, 0.308, 17.914], [0.108, 7.53, 23.351], [0.558, 4.191, 17.841], [5.35, 7.536, 23.355], [10.259, 6.017, 18.548], [10.026, 8.936, 18.298], [8.169, 0.536, 23.315], [5.909, 7.394, 17.796], [4.205, 2.285, 22.926], [4.648, 9.284, 16.855], [2.953, 5.782, 21.335], [6.179, 7.517, 15.806], [1.542, 4.033, 21.819], [2.959, 9.296, 21.336], [9.584, 3.618, 12.841], [5.686, 9.288, 21.544], [7.888, 2.368, 19.178], [7.744, 2.588, 14.59], [2.911, 4.037, 23.292], [9.462, 2.281, 22.936], [0.426, 5.782, 21.536], [2.042, 5.456, 17.247], [8.165, 7.536, 23.309], [6.796, 4.036, 21.835], [0.107, 4.032, 23.354], [2.271, 7.69, 15.821], [2.958, 2.283, 21.335], [0.244, 0.939, 15.971], [2.911, 7.537, 23.287], [7.732, 9.083, 14.797], [8.348, 9.393, 19.225], [9.26, 3.699, 18.706], [9.46, 5.782, 22.935], [5.969, 0.573, 15.685], [8.164, 4.035, 23.309], [8.214, 9.293, 21.354], [3.757, 4.199, 16.498], [0.112, 0.532, 23.356], [1.999, 9.455, 17.514], [6.8, 0.537, 21.839], [4.708, 8.124, 19.243], [5.685, 2.286, 21.545], [6.795, 7.536, 21.836], [4.118, 0.569, 18.974], [2.635, 0.313, 15.205], [4.415, 8.878, 14.392], [7.661, 6.221, 17.401], [3.101, 9.225, 15.819], [4.734, 5.78, 17.568], [1.262, 5.93, 12.541], [5.284, 3.599, 15.487], [5.979, 8.295, 12.464], [8.661, 0.486, 14.736], [3.582, 5.73, 19.325], [0.687, 5.115, 14.482], [8.012, 4.043, 13.552], [6.413, 2.321, 15.692], [5.944, 9.247, 15.338], [7.078, 9.31, 17.693], [9.93, 6.585, 11.946], [10.034, 7.399, 16.032], [10.296, 4.25, 16.036]]}, "run_times": ["melt and quench of 2 cells with the learned potential PET-MAD, 64 runs (162 atoms): 2,296 to 6,358 s each on 4 vCPUs (AMD EPYC, Intel Xeon).", "r²SCAN relaxation, 126 runs (162 atoms): 115 to 1,462 s each on 16 vCPUs (AMD EPYC, Intel Xeon).", "HSE06 single point, 4 runs (162 atoms): 617 to 666 s each on 16 vCPUs (AMD EPYC)."]}